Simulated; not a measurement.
{"formula": "YNiC2", "space_group": "Amm2", "property": "relaxed structure and ground state", "method": {"name": "PBE", "program": "dft", "in_general": "The crystal is relaxed with density functional theory in a plane-wave PAW code, using PBE, a GGA functional, with spin. DFT starts from a learned potential's guess (PET-MAD or PET-OMat) where that lies near the starting structure, and from the starting structure too where the guess goes far. A few collinear magnetic orders are tried wherever a moment survives, and the relaxation keeps the starting symmetry unless such an order lowers it. All this is at 0 K, for perfectly ordered crystals, without zero-point energy, spin–orbit coupling, a Hubbard U or long-range dispersion forces."}, "structure": {"cell": {"a": 3.612, "b": 4.516, "c": 6.003}, "sites": [["Y", "2a", 0, 0, 0], ["Ni", "2b", 0.5, 0, 0.3887], ["C", "4e", 0.5, 0.1518, 0.7002]], "relaxed_in": "PBE", "starting_structure": "a calculated one from the Materials Project", "before_relaxation": {"space_group": "Amm2", "cell": {"a": 3.611, "b": 4.486, "c": 5.982}, "sites": [["Y", "2a", 0, 0, 0], ["Ni", "2b", 0.5, 0, 0.3897], ["C", "4e", 0.5, 0.1526, 0.6999]]}}, "values": {"volume_Å3_per_atom": 12.24, "density_g_per_cm3": 5.82, "formation_energy_eV_per_atom": -0.346, "band_gap_eV": 0.0, "magnetic_order": "none"}, "notes_on_the_results": {"notes": ["Relaxed YNiC₂: space group Amm2, 4 atoms in the primitive cell, 12.24 Å³ per atom, 5.82 g/cm³", "Neighbours: Y has 8 C (4 at 2.64 and 4 at 2.68 Å) and 6 Ni (2 at 2.95 and 4 at 2.97 Å). Ni has 4 C (2 at 1.94 and 2 at 1.99 Å) and 6 Y (2 at 2.95 and 4 at 2.97 Å). C has 1 C at 1.37 Å, 2 Ni at 1.94 and 1.99 Å and 4 Y (2 at 2.64 and 2 at 2.68 Å). The shortest Y–Y distance is 3.61 Å and Ni–Ni 3.61 Å.", "Formation energy: −0.346 eV per atom, from hcp Y (space group P6_3/mmc), ferromagnetic fcc Ni (space group Fm-3m) and graphite (space group P6_3/mmc).", "Magnetism: no moments. No lower state came from starting with parallel spins.", "Band gap (PBE): none, so it is a metal. The density of states at the Fermi level, averaged over about 0.1 eV, is 0.31 per eV per atom."]}, "run_times": {"this_calculation": ["PBE single point, 4 runs (4 atoms): from 4 s (640 k-points, light settings) to 6 s (640 k-points, spin-polarised, light settings) on 4 vCPUs (AMD EPYC), summing to 21 s.", "PBE relaxation (4 atoms, 800 k-points, 5 steps): 17 s on 4 vCPUs (Intel Xeon).", "PBE relaxation (4 atoms, 4,050 k-points, 4 steps): 17 s on 16 vCPUs (AMD EPYC).", "PBE single point with band energies (4 atoms, 972 k-points, bands at 662 k-points): 34 s on 4 vCPUs (Intel Xeon).", "Together these used 9.3 vCPU-minutes."]}}